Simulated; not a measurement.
{"formula": "CoBPO4(OH)2", "space_group": "P3_121", "property": "electric field gradients and quadrupole couplings", "method": {"name": "r²SCAN+U (U = 2.3 eV on Co)", "program": "dft", "known_error": "In our tests on 74 crystals, none a known magnet or with a U, 83 quadrupole couplings lay typically 10% from the measured ones, but small ones can be far off, and in four salts with nearly degenerate d orbitals Fe's Mössbauer splittings were mostly 1.6 to 3 times too large."}, "notes": ["The gradients are for atoms at rest. Vzz is the tensor's principal value of largest size. A coupling is the size of eQVzz/h, for the isotope's tabulated quadrupole moment Q (Stone, IAEA, INDC(NDS)-0833, 2021). A site's number counts its element's sites in the structure's order.", "The gradients are those of the magnetic state, whose order, uneven filling of the orbitals or slight distortion can give a site a gradient or an asymmetry that the structure's symmetry forbids. Where it makes a site's atoms differ, the largest is given. An NQR line leaves out the hyperfine field of that order, which would split it.", "Our tests had no ²H. Where water or a CH₃, NH₃ or NH₄ group turns, a measured coupling is an average, and can be far smaller.", "The remaining notes are on the crystal's structure and ground state.", "In our tests on oxides, the gap in r²SCAN with a U missed measured ones by 0.5 eV on average, and was about as often too wide as too narrow.", "r²SCAN+U can choose the wrong magnetic order, or give one to a crystal that really has none."], "caution": "Some of these results are doubtful; see the notes after them.", "structure": {"cell": {"a": 7.467, "c": 12.713}, "sites": [["Co", "3a", 0.1346, 0, "1/3"], ["Co", "3b", 0.2387, 0, "5/6"], ["H", "6c", 0.1074, 0.6437, 0.333], ["H", "6c", 0.2699, 0.5669, 0.0776], ["B", "6c", 0.2586, 0.5675, 0.5421], ["P", "6c", 0.0691, 0.3202, 0.9046], ["O", "6c", 0.0247, 0.2158, 0.3302], ["O", "6c", 0.0765, 0.4732, 0.4716], ["O", "6c", 0.0901, 0.8823, 0.4865], ["O", "6c", 0.1682, 0.7554, 0.2826], ["O", "6c", 0.2142, 0.5513, 0.1483], ["O", "6c", 0.2467, 0.7295, 0.607]], "relaxed_in": "r²SCAN+U (U = 2.3 eV on Co)", "starting_structure": "a calculated one from the Materials Project"}, "values": {"sites": {"Co1": {"Vzz_1e21_V_per_m2": -8.13, "asymmetry": 0.82, "isotope": "59Co", "quadrupole_coupling_size_MHz": 82.5, "highest_NQR_line_MHz": 16.4}, "Co2": {"Vzz_1e21_V_per_m2": 9.79, "asymmetry": 0.44, "isotope": "59Co", "quadrupole_coupling_size_MHz": 99.5, "highest_NQR_line_MHz": 20.9}, "H1": {"Vzz_1e21_V_per_m2": 4.1, "asymmetry": 0.1, "isotope": "2H", "quadrupole_coupling_size_MHz": 0.283, "highest_NQR_line_MHz": 0.22}, "H2": {"Vzz_1e21_V_per_m2": 3.68, "asymmetry": 0.14, "isotope": "2H", "quadrupole_coupling_size_MHz": 0.254, "highest_NQR_line_MHz": 0.2}, "B": {"Vzz_1e21_V_per_m2": -0.62, "asymmetry": 0.56, "Vzz_axis": "at 29° to its shortest bond (to O)", "isotope": "11B", "quadrupole_coupling_size_MHz": 0.612, "highest_NQR_line_MHz": 0.321}, "P": {"Vzz_1e21_V_per_m2": -2.65, "asymmetry": 0.58}, "O1": {"Vzz_1e21_V_per_m2": 8.91, "asymmetry": 0.61, "isotope": "17O", "quadrupole_coupling_size_MHz": 5.52, "highest_NQR_line_MHz": 1.56}, "O2": {"Vzz_1e21_V_per_m2": 12.3, "asymmetry": 0.4, "isotope": "17O", "quadrupole_coupling_size_MHz": 7.62, "highest_NQR_line_MHz": 2.22}, "O3": {"Vzz_1e21_V_per_m2": 8.82, "asymmetry": 0.56, "isotope": "17O", "quadrupole_coupling_size_MHz": 5.46, "highest_NQR_line_MHz": 1.55}, "O4": {"Vzz_1e21_V_per_m2": -13.1, "asymmetry": 0.88, "isotope": "17O", "quadrupole_coupling_size_MHz": 8.14, "highest_NQR_line_MHz": 2.2}, "O5": {"Vzz_1e21_V_per_m2": -13.2, "asymmetry": 0.73, "isotope": "17O", "quadrupole_coupling_size_MHz": 8.19, "highest_NQR_line_MHz": 2.26}, "O6": {"Vzz_1e21_V_per_m2": 11.3, "asymmetry": 0.57, "isotope": "17O", "quadrupole_coupling_size_MHz": 6.97, "highest_NQR_line_MHz": 1.98}}}, "ground_state": {"method": "r²SCAN+U", "program": "dft", "energy_above_hull_meV_per_atom": 0, "magnetic_order": "ferromagnetic", "kind_of_order_is_decided_in_this_method": false}, "notes_on_the_results": {"notes": ["By Löwdin's projections, B's p orbital along the axis of Vzz holds 0.58 electrons, and the two across it 0.56 each on average. These counts move charge from anions to cations, so they compare only between sites with like neighbours, and to about 0.03 electron. In our tests an imbalance of under 0.2 electron followed the gradient poorly.", "Where the asymmetry is near 1, Vzz's sign and axis say little.", "The remaining notes are on the crystal's structure and ground state.", "The magnetic order is undecided, since the lowest states are too close to rank with confidence.", "The electrons with a U may settle in several states, and this is the lowest that a search found in this cell."]}, "run_times": {"this_property": ["r²SCAN+U single point with electric field gradients (66 atoms, 72 k-points, spin-polarised): 2.7 min on 16 vCPUs (Intel Xeon).", "r²SCAN+U single point (66 atoms, 72 k-points, spin-polarised): 88 s on 16 vCPUs (AMD EPYC).", "Together these used 67 vCPU-minutes."]}}